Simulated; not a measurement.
{"formula": "TlCaCo2Cl8", "space_group": "P-1", "property": "magnetic ground state among collinear orders", "method": {"name": "r²SCAN+U+rVV10 (U = 2.3 eV on Co)", "program": "dft", "known_error": "On oxides and halides with a U in our tests, it told rightly whether a magnet has a net moment or is an antiferromagnet in 158 of 184, missed measured ordered moments by 0.3 μB on average, and gave an order to 10 of 11 that really have none. Its competing phases and elements may have used any of our builds. Put on one zero, their energies agreed within 0.13 meV per atom in nine of ten, but about one magnetic run in fifty ended in another state."}, "notes": ["The moments are spins alone, and a site's is that within a sphere whose radius is about 0.4 of its atom's shortest bond.", "A label such as Cl3 counts that element's sites, in the structure's order.", "The values with spin–orbit coupling rest on a further run, with no atom moved and the spins started along c. All the others leave it out.", "In our tests on five chlorides and bromides, the gap in r²SCAN with a U was up to 1.5 eV too narrow."], "caution": "Some of these results are doubtful; see the notes after them.", "values": {"magnetic_order": "antiferromagnetic", "kind_of_order_is_decided_in_this_method": false, "net_moment_μB_per_formula_unit": 0.0, "site_moments_μB": {"Co": [2.68, -2.68], "Cl3": [0.19, -0.19], "Cl2": [0.08, -0.08], "Cl4": [0.08, -0.08], "Cl1": [0.08, -0.08]}, "with_spin_orbit": {"sizes_of_spin_moments_μB": {"Co": 2.68, "Cl": {"from": 0.08, "to": 0.2}}}, "without_it_on_the_same_k_points": {"sizes_of_spin_moments_μB": {"Co": 2.68, "Cl": {"from": 0.08, "to": 0.2}}}, "list_of_orders": [{"order": "the ground state's order (spins opposed in all of the Co–Co pairs at 5.59 Å, none at 5.78 Å and all at 5.91 Å)", "energy_meV_per_magnetic_atom": -0.8}, {"order": "spins opposed in all of the Co–Co pairs at 5.59 Å, half at 5.78 Å and none at 5.91 Å", "energy_meV_per_magnetic_atom": -0.6}, {"order": "spins opposed in all of the Co–Co pairs at 5.59 Å, half at 5.78 Å and all at 5.91 Å", "energy_meV_per_magnetic_atom": -0.2}, {"order": "parallel spins", "energy_meV_per_magnetic_atom": 0}]}, "structure": {"cell": {"a": 6.291, "b": 6.373, "c": 9.525, "alpha": 71.59, "beta": 72.47, "gamma": 60.49}, "sites": [["Tl", "1a", 0, 0, 0], ["Ca", "1h", 0.5, 0.5, 0.5], ["Co", "2i", 0.2515, 0.2471, 0.2431], ["Cl", "2i", 0.1031, 0.7901, 0.6809], ["Cl", "2i", 0.2013, 0.5749, 0.3142], ["Cl", "2i", 0.3474, 0.303, 0.9965], ["Cl", "2i", 0.4321, 0.0998, 0.672]], "relaxed_in": "r²SCAN+U+rVV10 (U = 2.3 eV on Co)", "starting_structure": "a calculated one from the Alexandria database"}, "ground_state": {"method": "r²SCAN+U+rVV10", "program": "dft", "energy_above_hull_meV_per_atom": 129}, "notes_on_the_results": {"notes": ["By their coarse meshes of k-points, the list's energies can be several meV off.", "The crystal's relaxation began in space group R-3 with 12 atoms in the primitive cell, and didn't keep that symmetry.", "The magnetic order is undecided, since the lowest states are too close to rank with confidence. One of them has a net moment of 7.0 μB per formula unit, and the values are for another. Spins are opposed in all of the Co–Co pairs at 5.59 Å and in none at 5.65 Å. The spins form (100) layers 2.7 Å apart, two up and two down.", "This is the lowest state found from 18 collinear starts. The list's distances and energies, per Co, are from rougher runs with fewer k-points, on the structure relaxed from parallel spins. With the full k-points, and relaxed only where that promised a gain, this state lies 0.8 meV per Co below parallel spins. Relaxing this order promised next to no gain, so its structure is the one to which the parallel start relaxed. The list leaves out further states, from +0.2 up.", "The electrons with a U may settle in several states, and this is the lowest that a search found in this cell. A run that starts from free atoms' orbitals, with high parallel spins, ends instead in a metal. That lies 5 meV per atom above the lowest state that a search of the orbitals finds, with both on a starting guess that a learned potential had relaxed and DFT hadn't."]}}